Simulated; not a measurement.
{"formula": "CaZnV2O6", "space_group": "P-1", "property": "effective masses", "method": {"name": "r²SCAN+U without spin–orbit coupling or phonons, as the bare bands' conductivity masses, averaged over each edge's carriers at 300 K", "program": "The DFT code and BoltzTraP2 26.3.1"}, "notes": ["A carrier's mass is the harmonic mean over directions.", "The distance to the next band is the least at one k-point, among the states within 0.1 eV of the edge.", "A density-of-states mass is that of one band with both spins which would hold as many carriers.", "The moments are held in their order, which a real crystal may have lost at 300 K. Another order, even of nearly the same energy, can halve or double a heavy mass.", "These masses can depend strongly on the U, and with the same U two codes differed by a quarter in one of our tests. Real carriers in such a crystal may hop as small polarons, which are left out.", "Coordinates of k are in the reciprocal axes of the conventional cell.", "The remaining notes are on the crystal's structure and ground state.", "r²SCAN+U can choose the wrong magnetic order, or give one to a crystal that really has none.", "A U can give moments to a compound with one d electron that really has none, as it does the metal SrVO₃, and VO₂, whose ions really pair.", "With a U, an order of the d orbitals can distort a crystal far more than it really does."], "caution": "Some of these results are doubtful; see the notes after them.", "structure": {"cell": {"a": 6.01, "b": 6.882, "c": 7.212, "alpha": 96.79, "beta": 106.15, "gamma": 106.65}, "sites": [["Ca", "2i", 0.2185, 0.0642, 0.3716], ["Zn", "2i", 0.2674, 0.8195, 0.7193], ["V", "2i", 0.1916, 0.5838, 0.2527], ["V", "2i", 0.3178, 0.2769, 0.9348], ["O", "2i", 0.0102, 0.7218, 0.1266], ["O", "2i", 0.0641, 0.347, 0.3123], ["O", "2i", 0.2096, 0.0821, 0.696], ["O", "2i", 0.3554, 0.775, 0.4758], ["O", "2i", 0.4009, 0.1438, 0.1121], ["O", "2i", 0.4018, 0.5543, 0.1141]], "relaxed_in": "r²SCAN+U (U = 1 eV on V)", "starting_structure": "a calculated one from the Alexandria database"}, "values": {"electron_mass_mₑ": 5.7, "electron_masses_by_direction_mₑ": {"at 2° from a": 2.5, "at 16° from c": 14, "at 7° from the normal to the ac plane": 20}, "electron_density_of_states_mass_mₑ": 7.0, "effective_density_of_conduction_states_at_300_K_per_cm3": 4.6e+20, "conduction_bottom_at": "near k = (−0.14, 0.17, 0.16)", "distance_to_the_next_conduction_band_of_its_spin_eV": 0.01, "distance_to_the_conduction_bottom_of_the_other_spin_eV": 0.74, "hole_mass_mₑ": 4.8, "hole_masses_by_direction_mₑ": {"at 10° from a": 2.0, "at 14° from the normal to the ab plane": 9.3, "at 3° from the normal to the ac plane": 47}, "hole_density_of_states_mass_mₑ": 4.4, "effective_density_of_valence_states_at_300_K_per_cm3": 2.4e+20, "valence_top_at": "zone-boundary point k = (0, 0.5, 0)", "distance_to_the_next_valence_band_of_its_spin_eV": 0.01, "distance_to_the_valence_top_of_the_other_spin_eV": 2.28}, "ground_state": {"method": "r²SCAN+U", "program": "dft", "energy_above_hull_meV_per_atom": 98, "magnetic_order": "ferromagnetic", "kind_of_order_is_decided_in_this_method": false}, "notes_on_the_results": {"notes": ["The gap of these bands, 0.96 eV, is well under HSE06's, 2.47, but HSE06 can overstate the gaps of such compounds, so either may be the nearer.", "The remaining notes are on the crystal's structure and ground state.", "The crystal's relaxation moved far from the starting structure.", "The crystal's relaxation began in space group C2/c with 20 atoms in the primitive cell, and didn't keep that symmetry.", "The magnetic order is undecided, since an order that lay near or below parallel spins in rougher runs has no final run on this structure."], "on_the_method": {"known_error": "We have no test on magnets or on bands as narrow as its electrons' and holes', whose masses depend strongly on the functional and the U, and whose real carriers often hop as small polarons."}}, "run_times": {"this_property": ["r²SCAN+U single point with band energies, 6 runs (20 atoms, 150 k-points, spin-polarised): from 24 s (bands at 1 k-point) to 72 s (bands at 320 k-points) on 16 vCPUs (AMD EPYC), summing to 4.7 min.", "BoltzTraP2, band interpolation and Boltzmann transport (20 atoms, 7 bands, 628 irreducible k-points): 9 s on 4 vCPUs (AMD EPYC).", "Together these used 76 vCPU-minutes."]}}